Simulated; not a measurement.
{"formula": "AgIn(SO4)2", "space_group": "C2/m", "property": "phonon spectrum", "method": {"name": "harmonic phonons by finite displacements in r²SCAN", "program": "The DFT code for the forces and phonopy 4.13 for the interpolation, with our own scripts for the force constants and sums", "known_error": "In our tests of r²SCAN on insulators without moments, the highest optical frequency at Γ, without any longitudinal shift, was typically 1.3% from the measured one (91 crystals) and the entropy at 298 K 1.2% (62), with nine in ten within about 6 and 4%, but one soft polar mode was 30% too low."}, "notes": ["The force constants are from frozen waves at 6 distinct wavevectors, on a superlattice that is at least 9 Å across. One further wave was calculated apart, and the interpolation doesn't use it.", "The LO–TO splitting is from Born charges and ε∞ found by perturbation theory with r²SCAN.", "The optical frequencies at Γ are without the shift of the longitudinal modes.", "The sums over the modes are given whether or not the crystal survives to each temperature, and leave out anharmonicity and thermal expansion.", "An instability between the calculated wavevectors could be missed, as could a weak one to a uniform strain.", "The Debye temperature is that of a Debye spectrum with the same mean frequency, and can lie far from the usual one, which rests on the sound waves.", "The dispersion's lines are in the reciprocal axes of the conventional cell, and run from Γ up to the wave that doubles the primitive cell. A point with * is interpolated, which is least sure for the lowest branches, and can make a real mode imaginary. At ζ = 0 the longitudinal modes have their shift for that direction. On a superlattice under 10 Å across, a low mode with * can be off by half or more, as one was in our test of HfVGe. Here the interpolation may well make the lowest modes too soft.", "A negative frequency is an imaginary one.", "Wavevectors q are in the reciprocal axes of the conventional cell.", "The remaining notes are on the crystal's structure and ground state.", "r²SCAN puts Cu's and Ag's filled d levels too high, so such a compound's gap is typically 0.8 to 1.5 eV too narrow, and can close."], "caution": "Some of these results are doubtful; see the notes after them.", "values": {"has_imaginary_modes": null, "highest_frequency_cm-1": 1287, "optical_frequencies_at_gamma_cm-1": [34, 69, 74, 75, 95, 116, 131, 162, 167, 169, 210, 233, 244, 302, 311, 428, 438, 473, 476, 579, 584, 585, 586, 656, 664, 976, 992, 999, 1008, 1057, 1067, 1221, 1273], "highest_longitudinal_frequency_at_gamma_cm-1": 1287, "frequencies_at_zone_boundary_cm-1": {"q = (0, 0, 1/2)": [16, 28, 42, 57, 66, 69, 82, 99, 128, 130, 151, 156, 171, 215, 230, 254, 301, 336, 431, 434, 474, 474, 580, 584, 585, 585, 664, 673, 978, 994, 998, 1005, 1057, 1078, 1277, 1277], "q = (1, 0, 1/2)": [25, 57, 61, 82, 83, 84, 96, 124, 130, 133, 136, 199, 204, 213, 218, 253, 254, 303, 432, 445, 461, 488, 579, 582, 589, 592, 652, 667, 986, 997, 999, 1013, 1112, 1140, 1237, 1260], "q = (1, 0, 0)": [30, 31, 57, 62, 82, 115, 116, 119, 125, 131, 140, 187, 198, 211, 228, 249, 259, 305, 435, 442, 458, 490, 581, 581, 590, 591, 657, 663, 984, 995, 1002, 1015, 1108, 1147, 1239, 1258], "q = (1/2, 1/2, 0)": [38, 46, 55, 87, 97, 101, 107, 125, 132, 147, 160, 181, 204, 222, 228, 260, 262, 311, 429, 429, 476, 487, 576, 586, 592, 595, 652, 663, 980, 989, 1028, 1029, 1071, 1165, 1240, 1243], "q = (1/2, 1/2, 1/2)": [48, 54, 56, 82, 83, 106, 119, 127, 128, 145, 162, 178, 200, 222, 229, 261, 264, 307, 428, 430, 480, 484, 575, 587, 588, 597, 657, 659, 980, 988, 1025, 1040, 1070, 1144, 1241, 1251]}, "dispersion_cm-1": {"(ζ, 0, 0)": {"ζ = 0": [0, 0, 0, 34, 69, 74, 77, 98, 116, 131, 162, 168, 169, 233, 244, 253, 302, 315, 428, 441, 473, 476, 584, 585, 586, 589, 656, 663, 976, 999, 1001, 1008, 1057, 1147, 1243, 1273], "ζ = 1/2*": [-5, 37, 44, 60, 62, 83, 91, 100, 127, 141, 146, 179, 195, 215, 232, 255, 280, 310, 434, 439, 462, 486, 579, 582, 591, 591, 654, 668, 979, 998, 1002, 1012, 1079, 1150, 1241, 1265], "ζ = 1": [30, 31, 57, 62, 82, 115, 116, 119, 125, 131, 140, 187, 198, 211, 228, 249, 259, 305, 435, 442, 458, 490, 581, 581, 590, 591, 657, 663, 984, 995, 1002, 1015, 1108, 1147, 1239, 1258]}, "(0, ζ, 0)": {"ζ = 0": [0, 0, 0, 41, 72, 74, 75, 95, 116, 162, 167, 169, 169, 210, 233, 282, 302, 311, 428, 438, 473, 479, 579, 584, 585, 592, 656, 663, 976, 992, 999, 1057, 1067, 1148, 1221, 1273], "ζ = 1/2*": [41, 46, 71, 85, 92, 100, 121, 127, 132, 144, 180, 182, 188, 198, 245, 261, 284, 287, 427, 433, 475, 487, 573, 583, 588, 597, 657, 658, 986, 986, 1029, 1044, 1072, 1152, 1237, 1246], "ζ = 1": [30, 31, 57, 62, 82, 115, 116, 119, 125, 131, 140, 187, 198, 211, 228, 249, 259, 305, 435, 442, 458, 490, 581, 581, 590, 591, 657, 663, 984, 995, 1002, 1015, 1108, 1147, 1239, 1258]}, "(0, 0, ζ)": {"ζ = 0": [0, 0, 0, 34, 69, 74, 75, 115, 116, 131, 162, 168, 169, 215, 233, 244, 302, 334, 428, 438, 473, 476, 580, 584, 585, 586, 663, 673, 976, 994, 999, 1008, 1057, 1079, 1273, 1281], "ζ = 1/4*": [18, 23, 28, 43, 67, 68, 80, 109, 122, 130, 156, 163, 170, 215, 230, 250, 302, 335, 429, 436, 473, 475, 580, 584, 585, 585, 664, 673, 977, 994, 999, 1006, 1057, 1079, 1274, 1280], "ζ = 1/2": [16, 28, 42, 57, 66, 69, 82, 99, 128, 130, 151, 156, 171, 215, 230, 254, 301, 336, 431, 434, 474, 474, 580, 584, 585, 585, 664, 673, 978, 994, 998, 1005, 1057, 1078, 1277, 1277]}}, "density_of_states": {"bin_width_cm-1": 100, "percent_of_modes": [16, 19, 12, 2, 11, 11, 6, 0, 0, 6, 8, 3, 6]}, "mean_frequency_cm-1": 470, "mean_frequency_by_element_cm-1": {"Ag": 70, "In": 164, "S": 682, "O": 505}, "debye_temperature_of_the_mean_frequency_K": 901, "widest_gap_cm-1": 303, "branch_groups": [{"branches": 18, "range_cm-1": [0, 336], "kinetic_energy_percent": {"O": 57, "Ag": 17, "In": 16, "S": 11}}, {"branches": 2, "range_cm-1": [427, 445], "kinetic_energy_percent": {"O": 97}}, {"branches": 2, "range_cm-1": [458, 490], "kinetic_energy_percent": {"O": 99}}, {"branches": 4, "range_cm-1": [573, 599], "kinetic_energy_percent": {"O": 74, "S": 26}}, {"branches": 2, "range_cm-1": [652, 673], "kinetic_energy_percent": {"O": 76, "S": 23}}, {"branches": 6, "range_cm-1": [976, 1169], "kinetic_energy_percent": {"O": 72, "S": 28}}, {"branches": 2, "range_cm-1": [1221, 1287], "kinetic_energy_percent": {"O": 57, "S": 43}}], "zero_point_energy_meV_per_atom": 87.3, "vibrational_free_energy_meV_per_atom": {"50 K": 87, "100 K": 84, "200 K": 72, "298 K": 53, "600 K": -36, "1000 K": -206}, "vibrational_entropy_J_per_K_mol_atoms": {"50 K": 3.0, "100 K": 7.7, "200 K": 15.3, "298 K": 21.3, "600 K": 34.8, "1000 K": 46.3}, "isochoric_heat_capacity_J_per_K_mol_atoms": {"50 K": 4.7, "100 K": 8.7, "200 K": 13.5, "298 K": 16.6, "600 K": 21.5, "1000 K": 23.5}, "isochoric_specific_heat_at_298_K_J_per_g_K": 0.482, "mean_on_site_force_constant_N_per_m": {"Ag": 43, "In": 268, "S": 1212, "O": 362}, "rms_displacement_along_one_axis_at_298_K_Å": null, "rms_displacement_along_one_axis_at_0_K_Å": null, "rms_displacement_by_axis_at_298_K_Å": null}, "structure": {"cell": {"a": 8.226, "b": 5.336, "c": 7.407, "beta": 89.82}, "sites": [["Ag", "2a", 0, 0, 0], ["In", "2c", 0, 0, 0.5], ["S", "4i", 0.359, 0, 0.2761], ["O", "4i", 0.2519, 0, 0.4375], ["O", "4i", 0.2747, 0, 0.1057], ["O", "8j", 0.0336, 0.2733, 0.711]], "relaxed_in": "r²SCAN", "starting_structure": "a calculated one, made by putting other elements into a structure from the Materials Project or the Crystallography Open Database and relaxing it with the learned potential PET-OMat"}, "ground_state": {"method": "r²SCAN", "program": "dft", "energy_above_hull_meV_per_atom": 4, "magnetic_order": "none"}, "notes_on_the_results": {"notes": ["No mode is imaginary at the wavevectors that were calculated. Between them the interpolation dips to 16i cm⁻¹ in a few modes, which is probably its own error. Calculated directly at q = (2/5, 0, 0), where it gave 12i, the lowest mode is 25 cm⁻¹. At its other dips, calculated directly, the lowest mode is 20 cm⁻¹ at q = (1/4, 0, −3/8).", "The zone's boundary is listed only where a wave doubles the cell. The softest mode there has 72% of its kinetic energy on Ag and 28% on O, and moves the atoms mostly along b. Ag moves furthest.", "The displacements are unsettled and may be far off, and the sums at 50 to 200 K are less sure than the rest, since they rest on the longest waves, which the interpolation makes too soft.", "A mode at Γ or on the zone's boundary is too soft, beside the calculation's noise, to be sure of its frequency or that it's real."]}, "run_times": {"this_property": ["r²SCAN single point, 29 runs (12 atoms): from 13 s (128 k-points) to 34 s (120 k-points) on 4 vCPUs (AMD EPYC), summing to 11 min.", "r²SCAN single point, 96 runs: from 9 s (24 atoms, 64 k-points) to 49 s (96 atoms, 15 k-points) on 16 vCPUs (AMD EPYC), summing to 30 min.", "r²SCAN DFPT permittivity and Born charges with their ground state (12 atoms, 63 k-points, further k-points of its own for the field's response): 13 s on 16 vCPUs (AMD EPYC).", "phonopy, phonon spectrum and thermal properties from given force constants (12 atoms): 4 s on 4 vCPUs (AMD EPYC).", "phonopy, phonon density of states from given force constants (12 atoms): 3 s on 4 vCPUs (AMD EPYC).", "phonopy, phonon dispersion from given force constants (12 atoms): 2 s on 4 vCPUs (AMD EPYC).", "Together these used 8.7 vCPU-hours."]}}